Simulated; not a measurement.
{"formula": "BiInS3", "space_group": "Pnma", "property": "Seebeck coefficient against doping and temperature", "of": {"carriers": "holes"}, "method": {"name": "Boltzmann equation at a constant relaxation time, on HSE06's bands with spin–orbit coupling, as our own script fitted them to its levels and r²SCAN's", "program": "The DFT code and BoltzTraP2 26.3.1", "known_error": "In our only tests with gaps over 1 eV in r²SCAN, on three oxides and TiCoSb, whose gaps reach 2.2 eV, it fell short of all 14 measured coefficients, typically by a third. Our checks add no k-points between the lines that a note describes, so a value can occasionally be off by several times what they show, above all where many bands cross near an edge, as in a supercell."}, "notes": ["Each mass is that of one parabolic band with as many holes and the same conductivity or Seebeck coefficient.", "The values without an axis are for grains of all orientations side by side.", "While one sign of carrier conducts, the coefficient depends on how the relaxation time changes with energy, and not on its length. The second set of values has scattering in proportion to the density of states, which in doped crystals missed measurements by more, nearly always falling short, and sometimes had the wrong sign.", "Doping only moves the Fermi level in the static crystal's bands, which is crude at 10²¹ per cm³. Phonon drag and polarons are left out, and whether the crystal can be so doped or so heated isn't calculated.", "The remaining notes are on the crystal's structure and ground state.", "Without spin–orbit coupling, the gap in r²SCAN+rVV10 of a compound of Pb, Bi or Po can be far wider than the real one, as it is in PbTe and Bi₂Te₃.", "With spin–orbit coupling a gap in r²SCAN+rVV10 is usually too narrow, so it needn't be nearer the real one than the gap without."], "caution": "Some of these results are doubtful; see the notes after them.", "values": {"net_doping_per_cm3": [1e+18, 1e+19, 1e+20, 1e+21], "seebeck_coefficient_microvolt_per_K": {"300 K": [621, 424, 240, 112], "600 K": [752, 554, 358, 180], "900 K": [809, 610, 413, 222]}, "seebeck_coefficient_with_scattering_by_density_of_states_microvolt_per_K": {"300 K": [530, 333, 141, 18], "600 K": [651, 453, 258, 95], "900 K": [727, 529, 333, 155]}, "seebeck_coefficient_by_axis_microvolt_per_K": {"a": {"300 K": [676, 479, 293, 142], "600 K": [792, 594, 397, 208], "900 K": [835, 637, 439, 243]}, "b": {"300 K": [639, 442, 259, 117], "600 K": [762, 564, 368, 185], "900 K": [815, 617, 419, 227]}, "c": {"300 K": [598, 401, 216, 95], "600 K": [727, 529, 334, 160], "900 K": [789, 591, 394, 205]}}, "conductivity_over_relaxation_time_1e18_per_ohm_m_s": {"300 K": [0.024, 0.24, 2.3, 15], "600 K": [0.015, 0.15, 1.4, 12], "900 K": [0.011, 0.11, 1.1, 10]}, "conductivity_over_relaxation_time_by_axis_1e18_per_ohm_m_s": {"a": {"300 K": [0.0084, 0.085, 0.85, 8.1], "600 K": [0.0076, 0.076, 0.76, 7.3], "900 K": [0.0068, 0.068, 0.68, 6.6]}, "b": {"300 K": [0.025, 0.25, 2.4, 18], "600 K": [0.017, 0.17, 1.7, 15], "900 K": [0.014, 0.14, 1.3, 12]}, "c": {"300 K": [0.04, 0.4, 3.5, 19], "600 K": [0.02, 0.2, 1.9, 15], "900 K": [0.014, 0.14, 1.3, 12]}}, "undoped_seebeck_coefficient_microvolt_per_K": {"900 K": -553}, "undoped_seebeck_coefficient_with_scattering_by_density_of_states_microvolt_per_K": {"900 K": -987}, "undoped_seebeck_coefficient_by_axis_microvolt_per_K": {"a": {"900 K": -517}, "b": {"900 K": -708}, "c": {"900 K": -255}}, "undoped_conductivity_over_relaxation_time_1e18_per_ohm_m_s": {"900 K": 0.00012}, "undoped_conductivity_over_relaxation_time_by_axis_1e18_per_ohm_m_s": {"a": {"900 K": 6.5e-05}, "b": {"900 K": 0.00019}, "c": {"900 K": 9.2e-05}}, "undoped_carriers_of_each_sign_per_cm3": {"900 K": 2300000000000000.0}, "fermi_level_below_the_valence_band_top_eV": {"300 K": [-0.12, -0.06, 0.0, 0.09], "600 K": [-0.32, -0.2, -0.08, 0.05], "900 K": [-0.55, -0.37, -0.19, 0.0]}, "conductivity_mass_in_electron_masses": {"300 K": [1.2, 1.2, 1.3, 1.8], "600 K": [1.9, 1.9, 2.0, 2.3], "900 K": [2.5, 2.5, 2.5, 2.8]}, "seebeck_mass_in_electron_masses": {"300 K": [2.7, 2.7, 2.9, 4.1], "600 K": [3.7, 3.7, 3.8, 4.0], "900 K": [3.8, 3.8, 3.8, 3.9]}, "highest_power_factor_over_relaxation_time_1e10_W_per_m_K2_s": {"300 K": 19, "600 K": 40, "900 K": 50}, "doping_at_that_power_factor_per_cm3": {"300 K": 8e+20, "600 K": 1e+21, "900 K": 1e+21}, "seebeck_coefficient_at_that_power_factor_microvolt_per_K": {"300 K": 123, "600 K": 180, "900 K": 222}, "gap_of_these_bands_eV": 1.83}, "structure": {"cell": {"a": 9.333, "b": 3.903, "c": 13.11}, "sites": [["Bi", "4c", 0.0166, 0.25, 0.155], ["In", "4c", 0.1571, 0.25, 0.5428], ["S", "4c", 0.1605, 0.25, 0.9776], ["S", "4c", 0.3053, 0.25, 0.7095], ["S", "4c", 0.4965, 0.25, 0.1153]], "relaxed_in": "r²SCAN+rVV10", "starting_structure": "a calculated one from the Alexandria database"}, "ground_state": {"method": "r²SCAN+rVV10", "program": "dft", "energy_above_hull_meV_per_atom": 0, "magnetic_order": "none"}, "notes_on_the_results": {"notes": ["The bands are r²SCAN's, corrected by a fit to HSE06's own levels at 36 k-points. Near the edges the fit misses a point that is left out of it by about 7 meV, on average.", "The bands have a gap of 1.83 eV, against a gap of 1.44 eV in r²SCAN with spin–orbit coupling.", "The sums count the calculated bands' states within 1.2 eV of the band edges, with BoltzTraP2's limit on the Fermi function's argument (fd._FD_XMAX) set to 60. For the second set, our script finds the mean squared velocity at each energy in bins of 0.005 meV, on up to eight randomly shifted k-meshes.", "BoltzTraP2 interpolated the bands from 891 k-points that symmetry leaves distinct, and misses further points near the edges by about 1 meV. The crystal's lattice planes lie up to 13.1 Å apart, so each k-point near a band edge was put on a line of 16 across the zone, at right angles to those planes. As a check, the sums were repeated with lines of half as many, and with a Fourier series that is smoother from one line to the next, each time with other random shifts. That changes the given tables of Seebeck coefficients and conductivities by 3% or less, with a coefficient's size taken as at least 86 μV/K and at most 500.", "The undoped values hang on the gap, and the coefficient above all on the assumption that electrons and holes have the same relaxation time. At 900 K they hold only for a perfect crystal, since a real one's defects can outnumber so few carriers. At 300 and 600 K so few carriers cross the gap that they aren't given.", "The highest power factor is sought among the dopings of 10¹⁷ to 10²¹ per cm³ that give the coefficient the carriers' own sign, and leave the Fermi level within 0.5 eV of the gap. At 600 and 900 K it is still rising at one of those limits.", "The remaining notes are on the crystal's structure and ground state.", "Learned potentials relaxed some other structures of this formula and put them higher, and DFT didn't calculate them, so one may still be lower."]}, "run_times": {"this_property": ["r²SCAN single point, 2 runs (20 atoms): 10 s (20 k-points) and 20 s (84 k-points) on 4 vCPUs (AMD EPYC).", "r²SCAN single point with band energies, 2 runs (20 atoms, 20 k-points): 10 s (bands at 32 k-points) and 13 s (bands at 67 k-points) on 16 vCPUs (AMD EPYC).", "r²SCAN single point with band energies, 2 runs (20 atoms, 20 k-points): 15 s (bands at 10 k-points) and 16 s (bands at 17 k-points) on 4 vCPUs (AMD EPYC).", "r²SCAN+SOC single point with band energies, 16 runs (20 atoms, 20 k-points): from 15 s (bands at 5 k-points) to 4.1 min (bands at 75 k-points) on 16 vCPUs, summing to 25 min.", "Gaussian-process model of a hybrid's correction to the bands, 3 runs: 2 to 3 s each on 4 vCPUs (Intel Xeon), summing to 7 s.", "HSE06+SOC single point with band energies, 4 runs (20 atoms, 10 k-points, light settings): from 2.3 min (bands at 6 k-points) to 3.1 min (bands at 9 k-points) on 32 vCPUs (AMD EPYC), summing to 11 min.", "BoltzTraP2, band interpolation and Boltzmann transport, 3 runs (20 atoms, 19 bands): from 25 s (467 irreducible k-points) to 33 s (891 irreducible k-points) on 4 vCPUs (Intel Xeon), summing to 86 s.", "Together these used 13 vCPU-hours."]}}